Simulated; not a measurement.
{"formula": "KNaMn2F6", "space_group": "Cm", "property": "magnetic ground state among collinear orders", "method": {"name": "r²SCAN+U (U = 1.7 eV on Mn)", "program": "dft", "known_error": "On oxides and halides with a U in our tests, it told rightly whether a magnet has a net moment or is an antiferromagnet in 158 of 184, missed measured ordered moments by 0.3 μB on average, and gave an order to 10 of 11 that really have none. Its competing phases and elements may have used any of our builds. Put on one zero, their energies agreed within 0.13 meV per atom in nine of ten, but about one magnetic run in fifty ended in another state."}, "notes": ["The moments are spins alone, and a site's is that within a sphere whose radius is about 0.4 of its atom's shortest bond.", "In our tests on five chlorides and bromides, the gap in r²SCAN with a U was up to 1.5 eV too narrow. We have tested no fluoride, whose gap may be several eV too narrow."], "caution": "Some of these results are doubtful; see the notes after them.", "values": {"magnetic_order": "antiferromagnetic", "kind_of_order_is_decided_in_this_method": true, "net_moment_μB_per_formula_unit": 0.0, "site_moments_μB": {"Mn": [4.24, -4.24]}, "list_of_orders": [{"order": "the ground state's order (spins opposed in all of the Mn–Mn pairs at 4.03 Å, all at 4.09 Å and all at 4.16 Å)", "energy_meV_per_magnetic_atom": -26}, {"order": "spins opposed in none of the Mn–Mn pairs at 4.03 Å, 2/3 at 4.09 Å and all at 4.16 Å", "energy_meV_per_magnetic_atom": -17.7}, {"order": "spins opposed in all of the Mn–Mn pairs at 4.03 Å, 1/3 at 4.09 Å and all at 4.16 Å", "energy_meV_per_magnetic_atom": -17.5}, {"order": "spins opposed in all of the Mn–Mn pairs at 4.03 Å, all at 4.09 Å and none at 4.16 Å", "energy_meV_per_magnetic_atom": -16.8}, {"order": "parallel spins", "energy_meV_per_magnetic_atom": 0}]}, "structure": {"cell": {"a": 8.177, "b": 8.106, "c": 5.79, "beta": 134.08}, "sites": [["K", "2a", 0, 0, 0], ["Na", "2a", 0.4749, 0, 0.0109], ["Mn", "4b", 0.004, 0.2516, 0.5115], ["F", "2a", 0.0555, 0, 0.4913], ["F", "2a", 0.4984, 0, 0.6269], ["F", "4b", 0.2338, 0.3127, 0.4666], ["F", "4b", 0.2679, 0.2074, 0.0113]], "relaxed_in": "r²SCAN+U (U = 1.7 eV on Mn)", "starting_structure": "a calculated one from the Alexandria database"}, "ground_state": {"method": "r²SCAN+U", "program": "dft", "energy_above_hull_meV_per_atom": 19}, "notes_on_the_results": {"notes": ["By their coarse meshes of k-points, the list's energies can be several meV off.", "Spins are opposed in all of the Mn–Mn pairs at 4.03 Å and in all at 4.09 Å. The spins form alternating (110) layers, 2.4 Å apart. The pairs that F bridges at over 140° are Mn–F–Mn at 4.03 to 4.16 Å (142 to 160°), all opposed.", "This is the lowest state found from nine collinear starts. The list's distances and energies, per Mn, are from rougher runs with fewer k-points, on the structure relaxed from parallel spins. With the full k-points, and relaxed only where that promised a gain, this state lies 25 meV per Mn below parallel spins. Relaxing this order promised next to no gain, so its structure is the one to which the parallel start relaxed. The list leaves out further states, from −14.0 up."]}}